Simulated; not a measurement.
{"material": "amorphous SiO₂/largely crystalline HfO₂ with an oxide layer of 75% Pr and 25% Sc", "family": "dipole layers between amorphous silica and largely crystalline hafnia", "design": {"dopant": "Pr", "codopant": "Sc", "share": 25}, "added_cations_1e14_per_cm2": {"Pr": 5.44, "Sc": 1.81}, "method": "Learned potentials made this structure. NEP89 quenched the two films, and PET-MAD relaxed them, and then, with every mass set to 25 u, melted the middle of the stack at 5000 K, held it at 3200 K for 4.5 ps, cooled it to 1400 K in 9 ps and then to 100 K, and relaxed it. r²SCAN in our DFT code at 500 eV (PAW, Γ point, dipole correction) then relaxed it for up to 12 steps, towards 0.12 eV/Å. Atoms tagged 0 stayed where the potentials put them, and those tagged 2 moved as one body. The undoped stacks' and crystalline oxides' values were calculated beforehand in our DFT code, with the same PAW files. A threshold shift is the vacuum step of a blank, which is the same stack with a layer of HfO₂, less this stack's. The learned potential is poor for open 4f shells, so it melted La in place of Pr, and only the DFT relaxation tells the two apart. There Pr is trivalent, with its 4f electrons held in the core, so their levels are left out of the gap.", "check_against_measurements": "This method missed its check: for six elements, differences between mean shifts were 0.32 V off, where 0.25 was allowed and predicting no change gives 0.44. That supports a large change's direction, and not its size. The other quantities are unchecked. No measured shift was compared for Pr. Measured with Sc alone, in other stacks: −0.05 V for a whole film of its oxide, with fixed charge taken out (Adachi et al., ECS Transactions 11(4), 157, 2007).", "limits": "There is no silicon channel, gate metal or fixed charge, and the layer was put at the interface by hand. The potentials have no explicit long-range electrostatics. PET-MAD's energies favour large dipoles more than r²SCAN's do, so it probably exaggerates differences between layers. The slab's free faces can set its gap. The melt's height is fixed by an assumed volume for each oxide, which the added thickness mostly repeats.", "note": "This is one small glass. Its step scatters from glass to glass by 0.6 to 1.2 V, depending on the layer, so only the mean of many is a prediction. A state's shares are as our DFT code divides it among the atoms, and another division would give other shares.", "caution": "Some of these results are doubtful; see the notes after them.", "zero_of_the_shifts": "The blank only adds HfO₂ to HfO₂, which should shift nothing, yet its vacuum step lies 0.26 ± 0.05 V from that of the stack with no layer, for an unknown cause. So the zero of these shifts is unsure by about that much, and those from the blank were mostly more negative than the measured ones.", "threshold_shift_of_all_cells_V": {"mean": -0.651, "standard_error": 0.072, "cells": 128, "mean_from_the_stack_with_no_layer": -0.387}, "r2SCAN": {"vacuum_step_hafnia_less_silica_eV": -0.972, "slab_gap_eV": 4.441, "highest_filled_state_shares": {"Si": 0.0, "O": 0.95, "Hf": 0.04, "Sc": 0.0, "Pr": 0.01}, "lowest_empty_state_shares": {"Si": 0.03, "O": 0.56, "Hf": 0.07, "Sc": 0.0, "Pr": 0.34}, "threshold_shift_V": -0.572, "largest_force_left_eV_per_angstrom": 0.08, "dopants": {"Pr": {"effective_coordination_number": 4.78, "oxygen_bond_angstrom": 2.364, "share_of_its_oxygens_on_Si": 0.48, "share_of_its_oxygens_on_Hf": 0.56}, "Sc": {"effective_coordination_number": 5.39, "oxygen_bond_angstrom": 2.097, "share_of_its_oxygens_on_Si": 0.25, "share_of_its_oxygens_on_Hf": 0.75}}, "Si_O_Si_bridges": 42, "oxygens_on_one_Si": 12, "O_O_bonds": 0}, "structure_from_the_learned_potentials": {"cell_angstrom": [10.5, 10.5, 29.0], "elements": "Si O Si Si Si O O O O Si O O Si O O O O O Si O O Si O O Si Si O Si O Si O O O O Si O O Si O Si O O O Si Si O Si Si Si O Si O O O Si O O O O O O O O Si O O O O O Si O O Hf O Hf O O O O O O Hf O O O Hf Hf O Hf O O Hf Hf Hf O O Hf O Hf O O Hf Hf Hf O Hf O O O Hf O O Hf Hf Hf O O O O O O Hf O O Hf O O O O O O O O O O Hf O O Hf Hf O O O O Sc O O Pr O O Pr O Sc O O Pr O O Pr O O Pr O Pr", "tags": "00001001110001000001110011011001110110111000011011000011100110111100100022121212221221212222211121112112212222112212212112211122222111111211111111111111111111111111", "positions_angstrom": [[8.664, 9.329, 6.134], [10.185, 8.838, 6.074], [7.684, 6.596, 5.988], [7.259, 2.282, 8.413], [7.736, 8.879, 11.492], [2.057, 10.131, 6.056], [5.978, 1.662, 7.62], [0.891, 7.342, 10.545], [3.809, 9.616, 12.348], [2.788, 2.372, 8.995], [9.453, 3.037, 5.141], [3.985, 9.291, 7.531], [4.941, 5.082, 6.161], [10.444, 1.034, 10.006], [10.035, 4.465, 7.39], [1.264, 8.725, 8.119], [8.048, 9.364, 7.654], [1.68, 3.224, 8.187], [7.469, 8.053, 8.454], [5.089, 1.321, 11.572], [3.282, 7.658, 9.444], [1.319, 4.519, 13.75], [6.226, 5.941, 5.644], [8.746, 0.332, 5.524], [5.281, 4.409, 9.146], [1.788, 8.337, 9.607], [8.416, 2.32, 7.298], [8.981, 1.093, 10.67], [4.103, 3.276, 9.316], [5.539, 1.998, 6.074], [4.389, 0.881, 5.804], [9.486, 5.719, 11.595], [1.809, 9.735, 10.406], [7.784, 1.344, 9.622], [3.386, 0.126, 6.845], [1.178, 5.27, 15.143], [1.424, 5.392, 12.37], [2.026, 5.938, 6.008], [8.8, 10.123, 11.392], [4.977, 10.24, 11.426], [6.775, 3.72, 8.958], [6.88, 1.986, 5.151], [7.811, 8.13, 5.386], [4.512, 8.522, 8.832], [0.859, 4.606, 8.304], [8.946, 2.307, 11.738], [9.256, 2.556, 13.316], [1.22, 8.806, 6.498], [0.479, 5.852, 11.11], [5.419, 5.093, 10.601], [9.922, 4.499, 5.761], [8.8, 5.603, 5.365], [1.813, 5.718, 7.609], [5.887, 7.891, 8.313], [3.225, 9.386, 13.845], [0.672, 4.851, 9.858], [8.17, 7.86, 12.647], [4.932, 5.23, 7.764], [3.539, 5.602, 5.542], [2.333, 1.875, 10.489], [2.617, 3.516, 13.783], [0.9, 5.006, 5.244], [4.836, 9.694, 9.906], [1.28, 0.685, 10.915], [7.787, 8.072, 10.046], [0.387, 1.578, 16.274], [4.967, 3.49, 5.85], [1.839, 7.519, 5.755], [4.452, 8.961, 14.846], [8.409, 1.913, 5.727], [7.998, 6.759, 7.602], [3.024, 1.074, 8.088], [6.172, 5.27, 22.334], [7.283, 3.52, 22.043], [4.528, 0.07, 19.698], [10.004, 0.018, 21.846], [1.973, 8.413, 13.822], [7.614, 1.771, 23.857], [8.468, 3.92, 18.62], [4.805, 1.768, 23.809], [10.004, 3.513, 21.841], [3.507, 0.017, 23.432], [5.864, 1.764, 20.24], [2.035, 0.017, 22.04], [7.285, 0.022, 22.044], [1.983, 8.785, 18.546], [0.92, 1.767, 22.322], [5.789, 3.453, 18.187], [0.922, 8.768, 22.325], [2.363, 8.768, 23.855], [2.362, 1.77, 23.848], [8.759, 3.518, 23.43], [0.921, 5.266, 22.323], [1.819, 1.594, 18.028], [0.269, 5.309, 20.144], [8.716, 1.762, 19.906], [6.172, 8.772, 22.332], [5.809, 7.05, 18.096], [9.9, 7.159, 19.717], [5.954, 5.303, 20.16], [4.756, 0.02, 21.849], [4.45, 7.002, 19.593], [7.188, 8.807, 18.449], [8.759, 0.02, 23.432], [7.616, 5.269, 23.859], [10.053, 3.389, 19.732], [10.057, 1.768, 23.802], [4.806, 5.269, 23.808], [2.034, 7.018, 22.041], [6.169, 1.771, 22.332], [0.592, 7.286, 18.108], [0.926, 3.42, 18.249], [3.508, 7.017, 23.433], [3.505, 3.518, 23.432], [9.18, 0.589, 16.124], [10.002, 7.016, 21.842], [4.805, 8.767, 23.805], [3.23, 10.358, 17.949], [2.362, 5.267, 23.854], [3.392, 1.914, 19.427], [6.899, 8.848, 16.436], [8.761, 7.018, 23.433], [7.615, 8.774, 23.859], [6.836, 5.182, 16.33], [4.572, 3.515, 19.76], [2.927, 2.201, 16.466], [4.754, 7.018, 21.848], [10.057, 5.266, 23.798], [4.754, 3.518, 21.85], [2.034, 3.519, 22.037], [10.057, 8.763, 23.801], [7.472, 1.986, 16.36], [8.674, 8.867, 19.914], [5.895, 8.783, 20.099], [0.738, 1.676, 20.161], [9.794, 0.056, 19.728], [3.225, 7.32, 17.853], [7.284, 7.021, 22.049], [6.74, 3.563, 15.134], [7.016, 5.233, 18.339], [3.46, 5.161, 19.365], [8.289, 6.813, 18.567], [5.879, 4.962, 13.724], [9.726, 9.384, 15.443], [7.219, 1.867, 18.541], [3.381, 8.766, 20.003], [0.662, 10.385, 18.209], [10.376, 9.111, 13.396], [2.884, 0.354, 14.507], [0.944, 0.634, 12.475], [7.358, 5.586, 12.04], [6.33, 9.482, 11.918], [1.754, 1.905, 14.814], [0.709, 8.767, 20.223], [9.101, 1.185, 14.126], [4.795, 0.614, 16.065], [5.299, 2.377, 14.539], [5.902, 0.136, 18.242], [1.797, 5.426, 17.419], [8.154, 3.684, 13.714], [8.473, 0.06, 18.026], [4.472, 3.282, 12.44], [0.201, 3.26, 13.638], [5.731, 7.251, 15.652]]}, "structure_after_r2SCAN": {"cell_angstrom": [10.5, 10.5, 29.0], "elements": "Si O Si Si Si O O O O Si O O Si O O O O O Si O O Si O O Si Si O Si O Si O O O O Si O O Si O Si O O O Si Si O Si Si Si O Si O O O Si O O O O O O O O Si O O O O O Si O O Hf O Hf O O O O O O Hf O O O Hf Hf O Hf O O Hf Hf Hf O O Hf O Hf O O Hf Hf Hf O Hf O O O Hf O O Hf Hf Hf O O O O O O Hf O O Hf O O O O O O O O O O Hf O O Hf Hf O O O O Sc O O Pr O O Pr O Sc O O Pr O O Pr O O Pr O Pr", "tags": "00001001110001000001110011011001110110111000011011000011100110111100100022121212221221212222211121112112212222112212212112211122222111111211111111111111111111111111", "positions_angstrom": [[8.664, 9.329, 6.134], [10.185, 8.838, 6.074], [7.684, 6.596, 5.988], [7.259, 2.282, 8.413], [7.739, 8.966, 11.46], [2.057, 10.131, 6.056], [5.978, 1.662, 7.62], [0.792, 7.403, 10.46], [3.757, 9.695, 12.172], [2.805, 2.386, 8.98], [9.453, 3.037, 5.141], [3.985, 9.291, 7.531], [4.941, 5.082, 6.161], [10.445, 1.071, 9.923], [10.035, 4.465, 7.39], [1.264, 8.725, 8.119], [8.048, 9.364, 7.654], [1.68, 3.224, 8.187], [7.469, 8.053, 8.454], [5.175, 1.366, 11.48], [3.274, 7.698, 9.485], [1.362, 4.647, 13.591], [6.226, 5.941, 5.644], [8.746, 0.332, 5.524], [5.305, 4.412, 9.126], [1.774, 8.378, 9.61], [8.416, 2.32, 7.298], [8.998, 1.17, 10.614], [4.123, 3.288, 9.313], [5.539, 1.998, 6.074], [4.389, 0.881, 5.804], [9.47, 5.708, 11.565], [1.772, 9.784, 10.389], [7.762, 1.329, 9.602], [3.386, 0.126, 6.845], [1.316, 5.381, 14.992], [1.472, 5.569, 12.259], [2.026, 5.938, 6.008], [8.786, 10.218, 11.369], [5.0, 10.298, 11.347], [6.791, 3.735, 8.918], [6.88, 1.986, 5.151], [7.811, 8.13, 5.386], [4.512, 8.522, 8.832], [0.859, 4.606, 8.304], [8.977, 2.451, 11.589], [9.233, 2.754, 13.163], [1.22, 8.806, 6.498], [0.436, 5.917, 11.052], [5.46, 5.112, 10.572], [9.922, 4.499, 5.761], [8.8, 5.603, 5.365], [1.813, 5.718, 7.609], [5.887, 7.891, 8.313], [3.134, 9.473, 13.65], [0.669, 4.872, 9.845], [8.245, 7.967, 12.599], [4.932, 5.23, 7.764], [3.539, 5.602, 5.542], [2.351, 1.911, 10.475], [2.609, 3.592, 13.519], [0.9, 5.006, 5.244], [4.903, 9.73, 9.835], [1.264, 0.746, 10.867], [7.789, 8.101, 10.046], [0.37, 1.784, 16.02], [4.967, 3.49, 5.85], [1.839, 7.519, 5.755], [4.347, 9.035, 14.638], [8.409, 1.913, 5.727], [7.998, 6.759, 7.602], [3.024, 1.074, 8.088], [6.032, 5.477, 22.067], [7.144, 3.727, 21.776], [4.412, 0.271, 19.433], [9.865, 0.225, 21.579], [1.87, 8.519, 13.629], [7.474, 1.978, 23.59], [8.39, 4.135, 18.397], [4.666, 1.975, 23.542], [9.864, 3.72, 21.575], [3.368, 0.224, 23.166], [5.751, 1.975, 19.983], [1.896, 0.224, 21.774], [7.146, 0.229, 21.777], [1.879, 8.991, 18.265], [0.78, 1.974, 22.056], [5.695, 3.661, 17.928], [0.782, 8.974, 22.058], [2.224, 8.976, 23.588], [2.223, 1.977, 23.582], [8.62, 3.725, 23.164], [0.782, 5.473, 22.057], [1.76, 1.79, 17.731], [0.174, 5.524, 19.858], [8.624, 1.969, 19.644], [6.033, 8.979, 22.065], [5.703, 7.205, 17.9], [9.786, 7.379, 19.452], [5.826, 5.488, 19.923], [4.616, 0.227, 21.583], [4.321, 7.196, 19.362], [7.073, 9.002, 18.193], [8.619, 0.227, 23.166], [7.476, 5.476, 23.593], [9.978, 3.587, 19.473], [9.918, 1.976, 23.535], [4.666, 5.476, 23.541], [1.894, 7.224, 21.775], [6.03, 1.978, 22.066], [0.466, 7.522, 17.835], [0.854, 3.598, 17.997], [3.368, 7.224, 23.167], [3.366, 3.724, 23.166], [9.157, 0.803, 15.958], [9.863, 7.224, 21.575], [4.666, 8.974, 23.538], [3.15, 10.53, 17.683], [2.223, 5.474, 23.587], [3.293, 2.106, 19.172], [6.684, 9.035, 16.213], [8.622, 7.225, 23.166], [7.476, 8.981, 23.592], [6.795, 5.369, 16.139], [4.466, 3.707, 19.495], [2.918, 2.326, 16.205], [4.615, 7.225, 21.582], [9.918, 5.473, 23.532], [4.615, 3.725, 21.583], [1.895, 3.726, 21.77], [9.918, 8.97, 23.534], [7.452, 2.192, 16.172], [8.56, 9.071, 19.666], [5.767, 8.987, 19.832], [0.629, 1.867, 19.913], [9.694, 0.256, 19.469], [3.146, 7.517, 17.576], [7.144, 7.228, 21.782], [6.682, 3.724, 14.982], [6.933, 5.424, 18.133], [3.341, 5.353, 19.103], [8.182, 7.026, 18.315], [5.783, 5.14, 13.624], [9.645, 9.566, 15.359], [7.119, 2.065, 18.309], [3.249, 8.958, 19.746], [0.556, 10.597, 17.933], [10.286, 9.274, 13.308], [2.847, 0.443, 14.311], [0.887, 0.762, 12.417], [7.315, 5.786, 12.005], [6.307, 9.482, 11.909], [1.738, 2.016, 14.56], [0.597, 8.981, 19.95], [9.057, 1.382, 13.97], [4.772, 0.66, 15.804], [5.291, 2.496, 14.357], [5.797, 0.357, 17.999], [1.662, 5.648, 17.26], [8.084, 3.852, 13.538], [8.357, 0.247, 17.8], [4.514, 3.367, 12.298], [0.166, 3.468, 13.497], [5.484, 7.31, 15.557]]}, "notes_on_the_results": {"known_limit": "Where our DFT code holds a lanthanide's 4f shell in the core, it uses pslibrary's PAW files with an added f projector. That projector was set by agreement with VASP, so a repeat in VASP isn't wholly independent. "}, "run_times": ["melt and quench of 2 cells with the learned potential PET-MAD, 64 runs (164 atoms): 2,229 to 6,141 s each on 4 vCPUs (AMD EPYC, Intel Xeon).", "r²SCAN relaxation in our DFT code, 128 runs (164 atoms): 141 to 1,591 s each on 16 vCPUs (AMD EPYC, Intel Xeon).", "HSE06 single point in our DFT code, 4 runs (164 atoms): 401 to 1,098 s each on 16 vCPUs (AMD EPYC, Intel Xeon)."]}